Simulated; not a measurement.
{"formula": "La2ScPt4Al3", "space_group": "P-4m2", "property": "plasma frequency and Fermi velocity", "method": {"name": "r²SCAN", "program": "The DFT code and BoltzTraP2 26.3.1", "known_error": "In our tests on 28 metals, its plasma frequencies missed the measured ones by 13% in the median and were mostly too high, most of all in the magnets Fe and FeSn, at 1.7 and 2.6 times the measured."}, "notes": ["BoltzTraP2 interpolated the bands from 4356 irreducible k-points. The sums over the Fermi surface are at 300 K, without spin–orbit coupling. The plasma frequency is Drude's, unscreened. All electrons are taken to have one mean free path λ, which isn't calculated. Correlations that make electrons heavier are left out."], "structure": {"cell": {"a": 4.36, "c": 10.663}, "sites": [["La", "2g", 0, 0.5, 0.2614], ["Sc", "1a", 0, 0, 0], ["Pt", "1c", 0.5, 0.5, 0.5], ["Pt", "1d", 0, 0, 0.5], ["Pt", "2g", 0, 0.5, 0.8553], ["Al", "1b", 0.5, 0.5, 0], ["Al", "2g", 0, 0.5, 0.6181]], "relaxed_in": "r²SCAN", "starting_structure": "a calculated one from the Alexandria database"}, "values": {"plasma_frequency_eV": 4.02, "rms_fermi_velocity_1e5_m_per_s": 4.56, "resistivity_times_mean_free_path_1e-16_ohm_m2": 14.8, "lowest_plasma_frequency_eV": 2.38, "highest_plasma_frequency_eV": 4.63, "resistivity_times_mean_free_path_along_best_axis_1e-16_ohm_m2": 11.2, "resistivity_times_mean_free_path_along_worst_axis_1e-16_ohm_m2": 42.4}, "ground_state": {"method": "r²SCAN", "program": "dft", "energy_above_hull_meV_per_atom": 50, "magnetic_order": "none"}, "notes_on_the_results": {"notes": ["The plasma frequency is 4.63 eV in the ab plane and 2.38 along c, with a root mean square of 4.02. On their own k-mesh, these sums have 0.60 states per eV and atom at the Fermi level.", "The resistivity times λ is 11.2 × 10⁻¹⁶ Ω m² in the ab plane and 42.4 along c, with a harmonic mean of 14.8."]}, "run_times": {"this_property": ["r²SCAN single point with band energies (10 atoms, 256 k-points, bands at 50 k-points): 25 s on 4 vCPUs (AMD EPYC).", "r²SCAN single point with band energies, 14 runs (10 atoms, 256 k-points): from 12 s (bands at 105 k-points) to 41 s (bands at 1,089 k-points) on 16 vCPUs (AMD EPYC), summing to 6.6 min.", "BoltzTraP2, band interpolation and Boltzmann transport, 5 runs (10 atoms): from 5 s (7 bands, 50 irreducible k-points) to 25 s (8 bands, 1,650 irreducible k-points) on 4 vCPUs (AMD EPYC), summing to 48 s.", "BoltzTraP2, band interpolation and Boltzmann transport (10 atoms, 8 bands, 4,356 irreducible k-points): 1.7 min on 32 vCPUs (AMD EPYC).", "Together these used 2.7 vCPU-hours."]}}